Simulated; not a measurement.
{"formula": "Li2SrCaBi2", "space_group": "P-3m1", "property": "spin–orbit splittings at the band edges", "method": {"name": "r²SCAN with spin–orbit coupling", "program": "dft", "known_error": "In our tests on 11 semiconductors with no atom heavier than tellurium, r²SCAN's split-off energies were typically 5% under the measured ones (in Carrier and Wei, arXiv:cond-mat/0403409), while its gaps are usually too narrow, and its spin splittings have had only one test against measurement (Sakano et al., arXiv:1205.3005)."}, "notes": ["The bands, and so the gap, were made self-consistent with spin–orbit coupling, with no atom moved.", "The crystal has an inversion, which with time reversal keeps every level twofold, so no band's spins are split.", "The remaining notes are on the crystal's structure and ground state.", "Without spin–orbit coupling, the gap in r²SCAN+rVV10 of a compound of Pb, Bi or Po can be far wider than the real one, as it is in PbTe and Bi₂Te₃.", "With spin–orbit coupling a gap in r²SCAN+rVV10 is usually too narrow, so it needn't be nearer the real one than the gap without."], "caution": "Some of these results are doubtful; see the notes after them.", "structure": {"cell": {"a": 4.838, "c": 8.058}, "sites": [["Li", "2d", "1/3", "2/3", 0.3076], ["Sr", "1a", 0, 0, 0], ["Ca", "1b", 0, 0, 0.5], ["Bi", "2d", "1/3", "2/3", 0.7346]], "relaxed_in": "r²SCAN+rVV10", "starting_structure": "a calculated one from the Alexandria database"}, "values": {"r²SCAN_gap_without_the_coupling_eV": 0.65, "r²SCAN_gap_with_the_coupling_eV": 0.15, "valence_top_at": "Γ", "conduction_bottom_at": "M", "valence_spin_splitting_meV": 0, "valence_spin_splitting_coefficient_α_eV_Å": 0, "conduction_spin_splitting_meV": 0, "conduction_spin_splitting_coefficient_α_eV_Å": 0}, "ground_state": {"method": "r²SCAN+rVV10", "program": "dft", "energy_above_hull_meV_per_atom": 12, "magnetic_order": "none"}, "notes_on_the_results": {"notes": ["In so narrow a gap the coupling may have inverted the bands, which this calculation doesn't check.", "Without the coupling, the valence edge at Γ has three levels within 376 meV. With it, the second pair of levels there lies 268 meV lower than the first, and the third 1.72 eV lower. The closest fit to one threefold level has a split-off energy of 1.56 eV. That doesn't count as a value, since levels so far apart may be unrelated, and fit by chance.", "Without the coupling, the conduction edge isn't a threefold level that lies clear of the other bands, so it gets no split-off energy."]}, "run_times": {"this_property": ["r²SCAN single point, 2 runs (6 atoms): 6 s (75 k-points) and 10 s (288 k-points) on 4 vCPUs (Intel Xeon).", "r²SCAN single point with band energies, 2 runs (6 atoms, 196 k-points): 11 s (bands at 125 k-points) and 11 s (bands at 26 k-points) on 4 vCPUs (Intel Xeon).", "r²SCAN+SOC single point with band energies (6 atoms, 144 k-points, with a search for the band edges over many further k-points): 6 s on 16 vCPUs (Intel Xeon).", "Together these used 4.1 vCPU-minutes."]}}